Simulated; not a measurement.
{"formula": "LaSbS2Br2", "space_group": "P2_1/c", "property": "relaxed structure and ground state", "method": {"name": "LDA", "program": "dft", "in_general": "The crystal is relaxed with density functional theory in a plane-wave PAW code, using LDA, the local density approximation, with spin. DFT starts from a learned potential's guess (PET-MAD or PET-OMat) where that lies near the starting structure, and from the starting structure too where the guess goes far. A few collinear magnetic orders are tried wherever a moment survives, and the relaxation keeps the starting symmetry unless such an order lowers it. All this is at 0 K, for perfectly ordered crystals, without zero-point energy, spin–orbit coupling, a Hubbard U or long-range dispersion forces.", "caveats": ["Its PAW files were made for PBE, and in tests two programs' LDA formation energies typically differed by 0.01 eV per atom, and by 0.02 in oxides."]}, "structure": {"cell": {"a": 8.647, "b": 9.032, "c": 16.558, "beta": 104.65}, "sites": [["La", "4e", 0.1112, 0.1212, 0.2336], ["La", "4e", 0.3763, 0.6101, 0.2571], ["Sb", "4e", 0.229, 0.6531, 0.9485], ["Sb", "4e", 0.238, 0.0511, 0.9667], ["S", "4e", 0.0278, 0.6498, 0.4525], ["S", "4e", 0.16, 0.679, 0.7986], ["S", "4e", 0.1648, 0.0832, 0.8155], ["S", "4e", 0.4292, 0.6471, 0.4485], ["Br", "4e", 0.0512, 0.6001, 0.1228], ["Br", "4e", 0.3372, 0.5805, 0.6546], ["Br", "4e", 0.3422, 0.1916, 0.664], ["Br", "4e", 0.4232, 0.1064, 0.3719]], "relaxed_in": "LDA", "starting_structure": "a measured one from the Crystallography Open Database", "before_relaxation": {"space_group": "P2_1/c", "cell": {"a": 8.785, "b": 9.236, "c": 17.372, "beta": 104.09}, "sites": [["La", "4e", 0.1139, 0.1351, 0.2366], ["La", "4e", 0.3776, 0.6301, 0.2555], ["Sb", "4e", 0.2269, 0.6602, 0.946], ["Sb", "4e", 0.2304, 0.0446, 0.9536], ["S", "4e", 0.027, 0.6493, 0.4481], ["S", "4e", 0.1606, 0.666, 0.804], ["S", "4e", 0.1632, 0.0655, 0.8117], ["S", "4e", 0.4266, 0.6484, 0.448], ["Br", "4e", 0.0549, 0.6247, 0.1274], ["Br", "4e", 0.3385, 0.5607, 0.6593], ["Br", "4e", 0.3421, 0.1756, 0.6652], ["Br", "4e", 0.4224, 0.1276, 0.3679]]}}, "values": {"volume_Å3_per_atom": 26.06, "density_g_per_cm3": 5.15, "formation_energy_eV_per_atom": -1.353, "band_gap_eV": 1.98, "least_direct_gap_eV": 1.99, "magnetic_order": "none"}, "measured": ["Measured at an unlisted temperature: a = 8.785 Å, b = 9.236 Å, c = 17.372 Å and β = 104.09° (Gout et al., Journal of Solid State Chemistry 158, 218, 2001; COD 1526152). The relaxed volume is 8.5% smaller. In the measured cell, the relaxed fractional coordinates put every atom within 0.24 Å of its measured place."], "notes_on_the_results": {"notes": ["Relaxed LaSbS₂Br₂: space group P2_1/c, 48 atoms in the primitive cell, 26.06 Å³ per atom, 5.15 g/cm³", "Neighbours: La1 has 5 S at 2.90 to 3.02 Å and 4 Br (2 at 3.06, 1 at 3.07 and 1 at 3.18 Å). La2 has 3 S (2 at 2.87 and 1 at 3.10 Å) and 6 Br at 3.04 to 3.24 Å. Sb1 has 3 S (1 at 2.41 and 2 at 2.50 Å) and 2 Br at 3.32 Å [SbS₃ trigonal pyramid; 2 more Br at 3.63 to 3.68 Å]. Sb2 has 5 S (3 at 2.44 to 2.54 and 2 at 2.99 to 3.07 Å) and 1 Br at 3.24 Å. S1 has 3 Sb (1 at 2.50, 1 at 2.54 and 1 at 3.07 Å, the nearest two 91° apart) and 1 La at 3.02 Å. S2 and S3 have 1 Sb at 2.41 to 2.44 Å and 3 La at 2.87 to 2.98 Å. S4 has 3 Sb (1 at 2.50, 1 at 2.51 and 1 at 2.99 Å, the nearest two 92° apart) and 1 La at 3.10 Å. Br1 and Br4 have 2 La at 3.06 to 3.11 Å and 1 Sb at 3.32 Å. Br2 has 3 La (1 at 3.07, 1 at 3.18 and 1 at 3.24 Å) and 1 Sb at 3.24 Å. Br3 has 3 La (1 at 3.04, 1 at 3.06 and 1 at 3.11 Å). The shortest Sb–Sb distance is 3.61 Å.", "The strongest bonds, judged by their lengths, began as layers and now form a three-dimensional network. A bond that joins them, Sb–Br, has shortened from 3.60 to 3.24 Å.", "Formation energy: −1.353 eV per atom, from double hcp La (space group P6_3/mmc), rhombohedral Sb (space group R-3m), orthorhombic S₈ (space group Fddd) and solid Br₂ (space group Cmce).", "Magnetism: no moments survive from a start with parallel spins.", "Band gap (LDA): 1.98 eV, indirect, from a point near k = (0.43, 0, −0.62) to a point near k = (0.35, 0, −0.6). At their nearest, the two edges' k-points lie 0.06 Å⁻¹ apart. The least direct gap is 1.99 eV, at a point near k = (0.42, 0.04, −0.58). Here k is in the reciprocal axes of the conventional cell."]}, "run_times": {"this_calculation": ["The learned potential PET-MAD, first guess at the structure, which DFT may not use (48 atoms): 16 s on 4 vCPUs (AMD EPYC).", "LDA single point (48 atoms, 12 k-points, spin-polarised): 23 s on 16 vCPUs (AMD EPYC).", "LDA relaxation, 2 runs (48 atoms): 27 s (36 k-points, 2 steps) and 43 s (12 k-points, 10 steps) on 16 vCPUs (Intel Xeon).", "LDA single point with band energies, 3 runs (48 atoms, 12 k-points): from 14 s (bands at 10 k-points) to 61 s (bands at 38 k-points) on 16 vCPUs, summing to 1.9 min.", "Together these used 57 vCPU-minutes."]}}